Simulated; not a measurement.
{"formula": "BaCaGa4O8", "space_group": "P-31m", "property": "band gap under pressure", "method": {"name": "r²SCAN, from cells of slightly less and more volume with the shape and atoms relaxed, at 0 K", "program": "dft", "known_error": "In our tests of r²SCAN on nine mostly stiff crystals without moments, the gap's dE/d ln V was on average 1.0 eV from the measured one and its dE/dP 7 meV per GPa, though a soft crystal's error per GPa can be many times that."}, "notes": ["The remaining notes are on the crystal's structure and ground state.", "The gap in r²SCAN is typically 20 to 30% too narrow, by our tests."], "structure": {"cell": {"a": 5.346, "c": 7.74}, "sites": [["Ba", "1a", 0, 0, 0], ["Ca", "1b", 0, 0, 0.5], ["Ga", "4h", "1/3", "2/3", 0.2363], ["O", "2c", "1/3", "2/3", 0], ["O", "6k", 0.3378, 0, 0.3039]], "relaxed_in": "r²SCAN", "starting_structure": "a calculated one from the Open Quantum Materials Database"}, "values": {"gap_slope_with_pressure_meV_per_GPa": 39.1, "gap_slope_with_log_volume_eV": -4.21, "least_direct_gap_slope_with_log_volume_eV": -3.96, "hydrostatic_bulk_modulus_GPa": 108}, "ground_state": {"method": "r²SCAN", "program": "dft", "energy_above_hull_meV_per_atom": 0, "band_gap_eV": 3.47, "magnetic_order": "none"}, "notes_on_the_results": {"notes": ["With 2% less and more volume (steps of 0.02 in ln V), and the shape and atoms relaxed, the pressure changes by +2.26 and −2.05 GPa, which is a bulk modulus of 108 GPa. Each 1% of volume changes a by 0.26% and c by 0.49%.", "The r²SCAN gap changes by +85 meV when squeezed and by −83 meV when stretched, so dE/d ln V is −4.21 eV and dE/dP is 39.1 meV per GPa.", "The least direct gap changes by +80 meV when squeezed and by −79 meV when stretched, so its dE/d ln V is −3.96 eV and its dE/dP is 36.8 meV per GPa."]}, "run_times": {"this_property": ["r²SCAN relaxation in a fixed cell, 5 runs (14 atoms, 245 k-points): from 8 s (2 steps) to 10 s (4 steps) on 16 vCPUs (AMD EPYC), summing to 46 s.", "r²SCAN single point with band energies, 3 runs (14 atoms, 48 k-points, bands at 25 k-points): 11 to 12 s each on 4 vCPUs (AMD EPYC), summing to 34 s.", "Together these used 15 vCPU-minutes."]}}